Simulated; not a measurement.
{"formula": "PrSF", "space_group": "P4/nmm", "property": "orbital make-up of the electronic states", "method": {"name": "r²SCAN, with Löwdin's projections of the states", "program": "our DFT code", "known_error": "In our tests on 61 crystals, our DFT code and VASP agreed within 0.05 eV on a centre and 1 point on a share nine times in ten, but another choice of orbitals often changes a share by 10 to 60% of itself, and typically moves a centre by 0.1 eV, or by 0.3 for an early metal's d and 0.7 for a metal's p."}, "notes": ["Our DFT code projects the states on free atoms' orbitals, made orthogonal by Löwdin's method, and our own script averages over energy, so counts and shares are approximate.", "A shell's centre is the mean energy of the middle 80% of its filled states, over all its element's atoms, and its marks are the means around their 10% and 90% points. Its count includes its share of the bonds, so a formally empty shell has one too.", "What a shell has below the lowest energy that is counted, as in the 2s bands of N, O and F, is left out, so its count can be short.", "Energies are from the valence-band top, and states are counted down to −12 eV. A shell may have gaps between its marks, so its centre is a mean and needn't be a level. Weight in a distant band can pull a mark far out, and the centre too.", "The shares of the highest filled and the lowest empty state are means over any states that are degenerate with them. Those within 0.3 eV can differ, since a flatter band nearby can outweigh that state.", "The rest of the states lies in shells that aren't named, such as most elements' outer s, or in no orbital, as between the atoms. Most metals' empty p shells aren't projected on, so their neighbours' counts and shares take in part of that weight.", "The d shell of Pr is wide enough to take in part of the neighbours' states, so its weight in the filled states can be too high.", "The remaining notes are on the crystal's structure and ground state.", "Pr is calculated as trivalent, with its 4f electrons held in the core, so their moment and levels are left out. Its PAW file is pslibrary's, regenerated with an added f projector that was set by agreement with VASP.", "Pr's filled 4f level can really lie above the anions' bands, and narrow the gap greatly.", "The gap in r²SCAN is typically 20 to 30% too narrow, by our tests."], "values": {"filled_shells": {"Pr 5d": {"electrons_per_atom": 1.5, "centre_eV": -3.49, "lower_mark_eV": -9.8, "upper_mark_eV": -0.9}, "S 3p": {"electrons_per_atom": 4.7, "centre_eV": -1.52, "lower_mark_eV": -2.7, "upper_mark_eV": -0.5}, "F 2p": {"electrons_per_atom": 5.6, "centre_eV": -5.39, "lower_mark_eV": -6.0, "upper_mark_eV": -4.4}}, "shares_within_0.3_eV_of_the_valence_band_top_percent": {"S 3p": 88, "Pr 5d": 5, "F 2p": 3, "the rest": 4}, "shares_within_0.3_eV_of_the_conduction_band_bottom_percent": {"Pr 5d": 88, "S 3p": 2, "the rest": 10}, "shares_of_the_highest_filled_state_percent": {"S 3p": 95, "Pr 5d": 2, "F 2p": 1, "the rest": 2}, "shares_of_the_lowest_empty_state_percent": {"Pr 5d": 90, "the rest": 10}}, "structure": {"origin_choice": 2, "cell": {"a": 3.988, "c": 6.969}, "sites": [["Pr", "2c", 0.25, 0.25, 0.2285], ["S", "2c", 0.25, 0.25, 0.6495], ["F", "2a", 0.75, 0.25, 0]], "relaxed_in": "r²SCAN", "starting_structure": "a measured one from the Crystallography Open Database"}, "ground_state": {"method": "r²SCAN", "program": "our DFT code", "energy_above_hull_meV_per_atom": 0, "magnetic_order_without_4f_moments": "none"}, "run_times": {"this_property": ["Our DFT code, r²SCAN single point with density of states (6 atoms, 196 k-points, 1,568-point k-mesh for the density of states): 17 s on 4 vCPUs (AMD EPYC)."]}}